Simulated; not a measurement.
{"formula": "Zr6CoAl2", "space_group": "P-62m", "property": "relaxed structure and formation energy", "method": {"name": "r²SCAN", "program": "dft", "known_error": "On magnetic metals in our tests, it missed measured formation enthalpies by 0.08 eV per atom and volumes by 2% on average."}, "notes": ["A learned potential took the relaxation's first steps, and DFT finished it. No distortion of lower symmetry was looked for, except any that an order of spins or orbitals brings, so the crystal may be unstable against one.", "The hull is built from a list of measured and predicted phases of these elements, in the same method. Most of those were relaxed by a learned potential and then loosely by DFT, which in a few left the potential's cell as it was.", "In our tests the cohesive energies of 22 transition metals missed by 0.4 eV per atom on average, and a compound carries its elements' errors in proportion.", "The states at the Fermi level are averaged over about 0.1 eV.", "A label such as Zr1 counts that element's sites, in the structure's order.", "The formation energy is relative to ω-Zr (lower in r²SCAN than its usual form), ferromagnetic fcc Co (lower in r²SCAN than its usual form) and fcc Al.", "Our list of phases has no other structure of this formula, so none was compared.", "r²SCAN puts the magnetic metals Cr, Fe and Co too low in energy beside many of their compounds, so one that has been made can seem unstable, most of all where that element is among its competing phases. In our tests, the formation energies of CoSb, Co₂P, Zr₂Co, HfCo₂, FeGe, FeSi and Cr₃Si lay about 0.1 to 0.2 eV per atom above measured ones, but those of Pt's alloys with Cr or Fe (CrPt₃, FePt, FePt₃ and Fe₃Pt) lay about as far below."], "caution": "Some of these results are doubtful; see the notes after them.", "values": {"formation_energy_eV_per_atom": -0.334, "energy_above_hull_meV_per_atom": 9, "cohesive_energy_eV_per_atom": 5.45, "band_gap_eV": 0.0, "states_at_fermi_level_per_eV_per_atom": 0.99, "unenhanced_sommerfeld_coefficient_mJ_per_K2_per_mol_of_atoms": 2.34, "density_g_per_cm3": 6.04, "volume_Å3_per_atom": 20.18, "magnetic_order": "ferromagnetic", "kind_of_order_is_decided_in_this_method": false, "net_moment_μB_per_formula_unit": 1.22, "dimensions_of_bonding": 3, "is_polar": false, "nearest_neighbours_Å": {"Zr–Co": 2.58, "Zr–Al": 2.94}, "neighbours": {"Zr1": "4 Al at 2.94 Å, 1 Co at 3.19 Å and 8 Zr (2 at 3.24, 4 at 3.25 and 2 at 3.34 Å)", "Zr2": "2 Co at 2.58 Å (81° apart), 2 Al at 3.04 Å and 10 Zr at 3.24 to 3.41 Å", "Co": "9 Zr (6 at 2.58 and 3 at 3.19 Å)", "Al": "9 Zr (6 at 2.94 and 3 at 3.04 Å)"}, "shortest_distances_of_other_pairs_Å": {"Co–Co": 3.34, "Al–Al": 3.34}, "lowest_mixture_of_other_formulas": [{"formula": "Zr3Al", "space_group": "Pm-3m", "share_of_atoms": 0.622, "formation_energy_eV_per_atom": -0.309, "structure_is_from": "the Materials Project"}, {"formula": "ZrCo", "space_group": "Pm-3m", "share_of_atoms": 0.222, "formation_energy_eV_per_atom": -0.318, "structure_is_from": "the Materials Project"}, {"formula": "Zr4Al3", "space_group": "P6/mmm", "share_of_atoms": 0.156, "formation_energy_eV_per_atom": -0.512, "structure_is_from": "the Materials Project"}], "energy_above_that_mixture_meV_per_atom": 9}, "measured": ["Measured: density 6.08 g/cm³ (β1-K2UF6 type, X-ray density, X-ray powder diffraction)."], "structure": {"cell": {"a": 7.929, "c": 3.336}, "sites": [["Zr", "3f", 0.4018, 0, 0], ["Zr", "3g", 0.752, 0, 0.5], ["Co", "1a", 0, 0, 0], ["Al", "2d", "1/3", "2/3", 0.5]], "relaxed_in": "r²SCAN", "before_relaxation": {"source": "a calculated one from the Materials Project", "space_group": "P-62m", "cell": {"a": 7.927, "c": 3.328}, "sites": [["Zr", "3f", 0.4016, 0, 0], ["Zr", "3g", 0.7512, 0, 0.5], ["Co", "1a", 0, 0, 0], ["Al", "2d", "1/3", "2/3", 0.5]]}}, "notes_on_the_results": {"notes": ["The relaxed crystal is itself among the listed phases, one from the Materials Project, and the Materials Project or the COD lists a sample in its space group.", "The magnetic order is undecided, since the lowest states are too close to rank with confidence. DFT often gives a metal weak moments that the real one lacks, so this one's may not be real."]}, "run_times": {"relaxation_and_ground_state": ["r²SCAN single point, 5 runs (9 atoms): from 7 s (300 k-points, light settings) to 33 s (300 k-points, spin-polarised, light settings) on 4 vCPUs (AMD EPYC), summing to 96 s.", "r²SCAN single point, 4 runs (spin-polarised): from 28 s (9 atoms, 735 k-points) to 2.4 min (18 atoms, 216 k-points, light settings) on 16 vCPUs (AMD EPYC), summing to 5.9 min.", "r²SCAN relaxation (9 atoms, 275 k-points, 4 steps): 41 s on 4 vCPUs (AMD EPYC).", "r²SCAN single point with band energies (9 atoms, 735 k-points, bands at 144 k-points, spin-polarised): 31 s on 16 vCPUs (AMD EPYC).", "Together these used 1.9 vCPU-hours."]}}